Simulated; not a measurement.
{"formula": "Rb2MgSnTe4", "space_group": "I-42m", "property": "Mössbauer parameters", "of": {"nucleus": "119Sn"}, "method": {"name": "r²SCAN+rVV10", "program": "dft", "known_error": "In our tests its isomer shifts missed 27 measured ones by 0.12 mm/s on average, and its splittings were typically a quarter off, and too large for tin(II)."}, "notes": ["The parameters are for atoms at rest. Velocities are for the γ ray of 23.87 keV. The splitting has the sign of eQVzz, for the excited level's tabulated quadrupole moment Q of −132 mb (Stone, IAEA, INDC(NDS)-0833, 2021).", "The isomer shift is against CaSnO₃ or SnO₂, from the density at the nucleus by a straight line that is fitted to the measured shifts of 27 sites. How well it ranks similar crystals hasn't been tested.", "Spin–orbit coupling is left out, which can move the gradients at and beside Sn and Te. In our tests it moved some heavy elements' by next to nothing, and Bi's in Bi₂Se₃ by over half.", "The remaining notes are on the crystal's structure and ground state.", "The gap in r²SCAN+rVV10 is typically 20 to 30% too narrow, by our tests.", "With spin–orbit coupling a gap in r²SCAN+rVV10 is usually too narrow, so it needn't be nearer the real one than the gap without."], "values": {"sites": {"Sn": {"isomer_shift_mm_per_s": 1.78, "quadrupole_splitting_mm_per_s": 0.13, "Vzz_1e21_V_per_m2": -1.58, "asymmetry": 0, "Vzz_axis": "along c"}}}, "structure": {"cell": {"a": 8.836, "c": 7.323}, "sites": [["Rb", "4c", 0, 0.5, 0], ["Mg", "2a", 0, 0, 0], ["Sn", "2b", 0, 0, 0.5], ["Te", "8i", 0.1704, 0.1704, 0.2571]], "relaxed_in": "r²SCAN+rVV10", "starting_structure": "a calculated one, made by putting other elements into a structure from the Materials Project or the Crystallography Open Database and relaxing it with the learned potential PET-OMat"}, "ground_state": {"method": "r²SCAN+rVV10", "program": "dft", "energy_above_hull_meV_per_atom": 0, "magnetic_order": "none"}, "notes_on_the_results": {"notes": ["By Löwdin's projections, Sn's valence shell holds 1.36 s and 2.30 p electrons, of which the p orbital along the axis of Vzz holds 0.77 electrons, and the two across it 0.76 each on average. These counts move charge from anions to cations, so they compare only between sites with like neighbours, and to about 0.03 electron. In our tests an imbalance of under 0.2 electron followed the gradient poorly. In a few test crystals an s electron was worth about +3.6 mm/s of shift, and a p electron −0.4."]}, "run_times": {"this_property": ["r²SCAN+rVV10 single point with electric field gradients (8 atoms, 5×5×5 k-mesh): 27 s on 4 vCPUs (Intel Xeon).", "r²SCAN+rVV10 single point (8 atoms, 5×5×5 k-mesh): 44 s on 4 vCPUs (Intel Xeon).", "Together these used 4.7 vCPU-minutes."]}}